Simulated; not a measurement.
{"formula": "CaCoTeO6", "space_group": "Cc", "property": "band gap", "method": {"name": "HSE06, without phonons or spin–orbit coupling, but for the values that name the coupling", "program": "dft", "known_error": "In our tests on 44 magnetic insulators of 3d metals, HSE06 missed the measured gap, mostly an edge of absorption, by 0.7 eV on average, and was usually too wide."}, "notes": ["Excitations within a partly filled d shell can absorb light far below this gap.", "That is with the moments along c, and is only an estimate, since a magnet's band edges may be other states in the two methods.", "Coordinates of k are in the reciprocal axes of the conventional cell.", "The remaining notes are on the crystal's structure and ground state.", "The crystal's structure is within 0.1 Å of space group P-31c.", "r²SCAN+U can choose the wrong magnetic order, or give one to a crystal that really has none.", "With a U, an order of the d orbitals can distort a crystal far more than it really does."], "caution": "The crystal's structure or ground state is in some doubt; see the notes after the results.", "values": {"band_gap_eV": 2.93, "gap_type": "direct", "valence_top_at": "zone-boundary point k = (0.5, 0.5, −0.5)", "conduction_bottom_at": "zone-boundary point k = (0.5, 0.5, −0.5)", "least_direct_gap_eV": 2.93, "band_gap_with_spin_orbit_eV": 2.92, "sizes_of_the_largest_moments_within_atomic_spheres_μB": {"Co": 0.93}}, "structure": {"cell": {"a": 4.982, "b": 8.687, "c": 10.159, "beta": 90.33}, "sites": [["Ca", "4a", 0, 0.0019, 0], ["Co", "4a", 0.0031, 0.3351, 0.75], ["Te", "4a", 0.4964, 0.1656, 0.75], ["O", "4a", 0.1223, 0.4924, 0.6456], ["O", "4a", 0.1791, 0.1863, 0.6444], ["O", "4a", 0.187, 0.1859, 0.1463], ["O", "4a", 0.3012, 0.3158, 0.8546], ["O", "4a", 0.3172, 0.3121, 0.3536], ["O", "4a", 0.3703, 0.0018, 0.3558]], "relaxed_in": "r²SCAN+U (U = 2.3 eV on Co)", "starting_structure": "a calculated one from the Alexandria database"}, "ground_state": {"method": "r²SCAN+U", "program": "dft", "energy_above_hull_meV_per_atom": 7, "band_gap_eV": 1.7, "band_gap_with_spin_orbit_eV": 1.69, "magnetic_order": "ferromagnetic", "kind_of_order_is_decided_in_this_method": false}, "notes_on_the_results": {"notes": ["Both edges belong to the minority spin.", "The gap with spin–orbit coupling is HSE06's, less the 0.01 eV that the coupling takes from the gap in r²SCAN+U on this structure.", "The remaining notes are on the crystal's structure and ground state.", "The crystal's relaxation began in space group P-31c with 18 atoms in the primitive cell, and didn't keep that symmetry.", "The magnetic order is undecided, since the lowest states are too close to rank with confidence.", "The gap depends on the order: in r²SCAN+U and on the same k-points, another state, with opposed spins and no net moment, has a gap that is 0.07 eV wider."]}, "run_times": {"this_property": ["HSE06 single point with band energies (18 atoms, 30 k-points, bands at 4 k-points, spin-polarised): 66 s on 16 vCPUs (AMD EPYC)."]}}